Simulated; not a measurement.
{"material": "amorphous ErPrO₃ on AlGaAs₂", "family": "amorphous insulators on silicon, germanium and other cubic channels", "design": {"channel": "AlGaAs2", "host": "Pr", "guest": "Er", "share": 0.5, "nitrogen": 0}, "what": "one periodic stack of amorphous ErPrO₃ and AlGaAs₂(001), with two interfaces", "formula": "Al24Er24Ga24Pr24As40O84", "method": "A stack is periodic, with two abrupt interfaces on AlGaAs₂(001), and has no native oxide, interlayer, hydrogen or fixed charge. Both of the channel's faces end in Al and Ga. The insulator has just enough extra anions to take the electrons of the faces' cut bonds. The channel is an unstrained, ordered cell of eight atoms, and not a random alloy. The insulator was melted and quenched between the faces by the learned potential PET-MAD, with every mass set to 25 u, under restraints that keep the channel whole, its back bonds free of anions, the anions apart and the film unpolarised. Then r²SCAN relaxed it for up to about eight steps at one k-point, with the channel's inner planes held, and lined up the two sides by the potentials at their atoms. The insulator's edges are medians over 6 cells of the glass alone, which PET-MAD quenched and r²SCAN relaxed. They are from PBE0 with 1/ε∞ of exact exchange, in one snapshot of PET-MAD's zero-point and 300 K vibrations. The channel's edges are HSE06's at r²SCAN's lattice, with the valence edge raised as spin–orbit coupling raises r²SCAN's. The code is our DFT code, but for the channel's lattice and spin–orbit shift and the glass's ε∞, which are VASP's.", "check_against_measurements": {"summary": "This method failed its check, against internal photoemission from one group on 12 channels and photoemission from seven groups on silicon. Between channels, a change in the insulator's conduction edge over the channel's valence edge was 0.68 eV off (root mean square), where 0.5 was allowed and predicting no change gives 0.70. A change of insulator was 0.69 eV off for electrons, against 0.64, and 0.87 for holes, against 0.92. Without silica, both were about twice as far off as predicting no change. Against internal photoemission, the conduction edges of insulators other than silica lay 0.5 eV too low on silicon, on average, and 0.5 eV too high on germanium. Barriers for holes were 0.7 eV too high on average, and Al₂O₃'s and HfO₂'s on silicon 0.9 to 2.3 eV too high. Nine of the alloy channels weren't compared, SiGe among them. The channel's gap, which the barrier for electrons subtracts, is unchecked, as are the density, the permittivity and the bonds.", "properties": {}}, "known_limit": "Where our DFT code holds a lanthanide's 4f shell in the core, it uses pslibrary's PAW files with an added f projector. That projector was set by agreement with VASP, so a repeat in VASP isn't wholly independent.", "caveats": ["The potential feels no long-range field, and it sets where the ions near the interface end up, and so the interface's dipole. Melting eight pairs again in r²SCAN moved their mean barriers by up to 0.7 eV, and the standard errors leave that out.", "A stack has a gap if r²SCAN gives it over 0.3 eV at its one k-point. The others are averaged in, and the mean is unsound if they are the majority.", "The learned potential treated Er as Y. DFT has Er with its 4f shell in the core, so the edges leave out any 4f levels.", "The learned potential treated Pr as La. DFT has Pr with its 4f shell in the core, so the edges leave out any 4f levels.", "By our own rule, a cell is partly crystallised if its cations' strongest Bragg peak is over half a perfect crystal's. Glassy ones have 0.15 to 0.4 of it, and some lie between.", "The hybrid's gaps of these glasses can miss those of real films by about 2 eV either way. Silica's is 9.9 eV against a measured 8.9 (Afanas'ev and Stesmans, 2000)."], "this_stack": {"electron_barrier_ev": 0.748, "hole_barrier_ev": 2.707, "r2scan_gap_at_one_k_point_ev": 1.838}, "mean_of_all_stacks": {"electron_barrier_ev": 1.055, "hole_barrier_ev": 2.4, "percent_with_a_gap": 100.0}, "partly_crystallised": false, "strongest_bragg_peak_of_the_cations": 0.226, "mean_atom_of_the_channel_faces": {"bonds_to_insulator_anions": 2.0, "bonds_to_insulator_cations": 0.0, "bonds_along_the_face": 0.0, "share_with_under_four_bonds": 0.0}, "largest_force_left_ev_angstrom": 0.535, "quench_ps": 13.8, "structure_from_learned_potential": {"lattice_angstrom": [[11.347, 0.0, 0.0], [0.0, 11.347, 0.0], [0.0, 0.0, 33.386]], "sites_fractional": [["Al", 0.0498, 0.9966, 0.4326], ["Ga", 0.234, 0.2367, 0.4252], ["Al", 0.9732, 0.5008, 0.4284], ["Ga", 0.2931, 0.7493, 0.4191], ["Al", 0.4778, 0.9794, 0.4344], ["Ga", 0.7778, 0.2713, 0.4235], ["Al", 0.5294, 0.5202, 0.423], ["Ga", 0.7297, 0.7412, 0.4271], ["As", 0.1208, 0.3839, 0.3861], ["As", 0.3826, 0.1266, 0.3872], ["As", 0.1376, 0.8657, 0.3826], ["As", 0.3923, 0.6151, 0.3767], ["As", 0.6327, 0.3735, 0.3824], ["As", 0.8869, 0.1117, 0.3895], ["As", 0.6199, 0.8834, 0.3862], ["As", 0.8698, 0.633, 0.3833], ["Al", 0.0009, 0.2488, 0.3428], ["Ga", 0.2548, 0.0025, 0.3414], ["Al", 0.0011, 0.7518, 0.3407], ["Ga", 0.2471, 0.497, 0.3397], ["Al", 0.5006, 0.2497, 0.3412], ["Ga", 0.7518, 0.0024, 0.3427], ["Al", 0.5074, 0.757, 0.339], ["Ga", 0.753, 0.5036, 0.3396], ["As", 0.1246, 0.125, 0.2974], ["As", 0.3754, 0.375, 0.2974], ["As", 0.1246, 0.625, 0.2974], ["As", 0.3754, 0.875, 0.2974], ["As", 0.6246, 0.125, 0.2974], ["As", 0.8754, 0.375, 0.2974], ["As", 0.6246, 0.625, 0.2974], ["As", 0.8754, 0.875, 0.2974], ["Al", 0.0, 0.0, 0.2549], ["Ga", 0.25, 0.25, 0.2549], ["Al", 0.0, 0.5, 0.2549], ["Ga", 0.25, 0.75, 0.2549], ["Al", 0.5, 0.0, 0.2549], ["Ga", 0.75, 0.25, 0.2549], ["Al", 0.5, 0.5, 0.2549], ["Ga", 0.75, 0.75, 0.2549], ["As", 0.1246, 0.375, 0.2124], ["As", 0.3754, 0.125, 0.2124], ["As", 0.1246, 0.875, 0.2124], ["As", 0.3754, 0.625, 0.2124], ["As", 0.6246, 0.375, 0.2124], ["As", 0.8754, 0.125, 0.2124], ["As", 0.6246, 0.875, 0.2124], ["As", 0.8754, 0.625, 0.2124], ["Al", 0.0, 0.25, 0.1699], ["Ga", 0.25, 0.0, 0.1699], ["Al", 0.0, 0.75, 0.1699], ["Ga", 0.25, 0.5, 0.1699], ["Al", 0.5, 0.25, 0.1699], ["Ga", 0.75, 0.0, 0.1699], ["Al", 0.5, 0.75, 0.1699], ["Ga", 0.75, 0.5, 0.1699], ["As", 0.1246, 0.125, 0.1275], ["As", 0.3754, 0.375, 0.1275], ["As", 0.1246, 0.625, 0.1275], ["As", 0.3754, 0.875, 0.1275], ["As", 0.6246, 0.125, 0.1275], ["As", 0.8754, 0.375, 0.1275], ["As", 0.6246, 0.625, 0.1275], ["As", 0.8754, 0.875, 0.1275], ["Al", 0.0013, 0.0004, 0.0856], ["Ga", 0.2421, 0.2558, 0.0846], ["Al", 0.9979, 0.5035, 0.0834], ["Ga", 0.2501, 0.7497, 0.0858], ["Al", 0.5049, 0.9979, 0.0846], ["Ga", 0.7509, 0.247, 0.084], ["Al", 0.5023, 0.4963, 0.0858], ["Ga", 0.753, 0.7522, 0.0829], ["As", 0.1111, 0.3751, 0.0384], ["As", 0.3757, 0.1295, 0.0462], ["As", 0.1271, 0.8769, 0.0431], ["As", 0.3768, 0.6241, 0.0459], ["As", 0.6204, 0.3669, 0.041], ["As", 0.8815, 0.1229, 0.0417], ["As", 0.6288, 0.8795, 0.0389], ["As", 0.8889, 0.6378, 0.0387], ["Al", 0.0125, 0.2179, 0.9933], ["Ga", 0.2413, 0.0176, 0.0048], ["Al", 0.9995, 0.7949, 0.9915], ["Ga", 0.2602, 0.494, 0.0048], ["Al", 0.455, 0.2728, 0.9997], ["Ga", 0.7833, 0.988, 0.9956], ["Al", 0.5172, 0.723, 0.0019], ["Ga", 0.7382, 0.5152, 0.0074], ["O", 0.2155, 0.8237, 0.8759], ["O", 0.2211, 0.5553, 0.9539], ["O", 0.2137, 0.6106, 0.7866], ["O", 0.4357, 0.7884, 0.9648], ["O", 0.0079, 0.2884, 0.6382], ["O", 0.3642, 0.8809, 0.4454], ["O", 0.9105, 0.3505, 0.7325], ["Er", 0.2241, 0.8581, 0.4961], ["Er", 0.6241, 0.7246, 0.7537], ["O", 0.6443, 0.9015, 0.7857], ["Er", 0.821, 0.4825, 0.8534], ["O", 0.5134, 0.0547, 0.6992], ["Er", 0.9462, 0.7211, 0.5087], ["O", 0.8, 0.4717, 0.9573], ["O", 0.3328, 0.4838, 0.7007], ["O", 0.8796, 0.3878, 0.4449], ["Er", 0.0445, 0.207, 0.7455], ["O", 0.0346, 0.5796, 0.4677], ["O", 0.0172, 0.6197, 0.7066], ["Pr", 0.6523, 0.9016, 0.8572], ["Pr", 0.8345, 0.3432, 0.6623], ["Er", 0.5191, 0.5153, 0.6744], ["Pr", 0.1364, 0.1816, 0.5157], ["Pr", 0.8772, 0.1277, 0.5865], ["O", 0.3032, 0.991, 0.9536], ["O", 0.1886, 0.1666, 0.7039], ["O", 0.3693, 0.2412, 0.6417], ["Pr", 0.3524, 0.378, 0.587], ["O", 0.2661, 0.3046, 0.4753], ["O", 0.4465, 0.1608, 0.7799], ["O", 0.8753, 0.8261, 0.6387], ["O", 0.532, 0.3804, 0.726], ["O", 0.1919, 0.787, 0.6334], ["O", 0.1875, 0.2773, 0.5806], ["Er", 0.1938, 0.9988, 0.8318], ["Pr", 0.7679, 0.0123, 0.493], ["Er", 0.8517, 0.6754, 0.6801], ["Pr", 0.0094, 0.8293, 0.8847], ["Er", 0.1648, 0.1774, 0.6368], ["O", 0.1625, 0.3609, 0.773], ["O", 0.5028, 0.1994, 0.958], ["O", 0.0589, 0.3826, 0.5216], ["Pr", 0.4426, 0.8676, 0.6581], ["O", 0.4657, 0.4628, 0.4663], ["O", 0.3703, 0.6236, 0.885], ["Er", 0.3089, 0.7259, 0.8262], ["Pr", 0.028, 0.5233, 0.7664], ["O", 0.0012, 0.3816, 0.8577], ["Er", 0.7257, 0.8389, 0.5885], ["O", 0.486, 0.8102, 0.7243], ["O", 0.0672, 0.1472, 0.8105], ["O", 0.962, 0.2605, 0.9462], ["O", 0.6833, 0.0182, 0.5593], ["Er", 0.4778, 0.9744, 0.7626], ["Pr", 0.3547, 0.4736, 0.7695], ["Er", 0.2124, 0.4935, 0.4861], ["O", 0.186, 0.5209, 0.6105], ["O", 0.6265, 0.6245, 0.987], ["O", 0.7758, 0.2978, 0.879], ["O", 0.9114, 0.1572, 0.5196], ["Pr", 0.4904, 0.2267, 0.8449], ["O", 0.4126, 0.6555, 0.6424], ["O", 0.8875, 0.8658, 0.5537], ["O", 0.8397, 0.5411, 0.792], ["Pr", 0.0255, 0.4542, 0.9278], ["O", 0.3562, 0.3974, 0.8387], ["Er", 0.2063, 0.1343, 0.9224], ["O", 0.5489, 0.028, 0.4784], ["O", 0.9041, 0.0652, 0.7358], ["O", 0.7193, 0.083, 0.9574], ["Pr", 0.6907, 0.2888, 0.9398], ["O", 0.8736, 0.8657, 0.9735], ["Er", 0.5438, 0.3059, 0.4954], ["O", 0.6039, 0.4086, 0.6287], ["Pr", 0.5563, 0.1641, 0.6159], ["Pr", 0.7459, 0.9829, 0.6895], ["Er", 0.4528, 0.0021, 0.5384], ["O", 0.0378, 0.908, 0.4754], ["O", 0.5287, 0.3915, 0.9008], ["O", 0.0851, 0.7677, 0.9497], ["O", 0.1219, 0.7614, 0.5454], ["O", 0.7953, 0.805, 0.7283], ["O", 0.8942, 0.5571, 0.5463], ["Pr", 0.8938, 0.9189, 0.781], ["Pr", 0.2968, 0.6953, 0.5797], ["O", 0.0755, 0.0353, 0.89], ["Pr", 0.2013, 0.6127, 0.6717], ["O", 0.6371, 0.873, 0.6466], ["O", 0.8436, 0.9693, 0.8506], ["O", 0.5512, 0.0558, 0.8791], ["O", 0.4774, 0.2265, 0.552], ["Er", 0.0264, 0.4333, 0.5845], ["O", 0.4061, 0.8087, 0.5342], ["O", 0.2882, 0.1503, 0.8605], ["O", 0.7866, 0.8003, 0.4753], ["O", 0.6547, 0.4356, 0.5246], ["O", 0.267, 0.6764, 0.4684], ["O", 0.6898, 0.6256, 0.8717], ["O", 0.342, 0.5281, 0.538], ["O", 0.1938, 0.3307, 0.9082], ["O", 0.4811, 0.6389, 0.7985], ["Er", 0.1776, 0.3076, 0.8379], ["O", 0.6799, 0.5817, 0.7097], ["O", 0.1344, 0.1298, 0.9854], ["O", 0.4477, 0.0013, 0.6046], ["O", 0.1296, 0.1219, 0.4455], ["O", 0.7153, 0.2325, 0.4746], ["O", 0.368, 0.3875, 0.9826], ["O", 0.6509, 0.8474, 0.9207], ["Er", 0.3482, 0.4413, 0.9162], ["O", 0.7539, 0.1482, 0.6463], ["Pr", 0.92, 0.1624, 0.8692], ["Er", 0.5327, 0.5362, 0.8538], ["Er", 0.2771, 0.7434, 0.9327], ["Pr", 0.5234, 0.6348, 0.5089], ["O", 0.8424, 0.3309, 0.5793], ["Er", 0.7293, 0.5084, 0.5813], ["Pr", 0.7113, 0.4101, 0.7571], ["O", 0.058, 0.0439, 0.6059], ["O", 0.929, 0.6124, 0.894], ["Pr", 0.3926, 0.2246, 0.7118], ["O", 0.2712, 0.0251, 0.5235], ["O", 0.8581, 0.5272, 0.6354], ["O", 0.6417, 0.678, 0.5673], ["O", 0.0545, 0.8633, 0.8159], ["Er", 0.035, 0.8562, 0.5994], ["Er", 0.8557, 0.3566, 0.5103], ["O", 0.6342, 0.406, 0.8183], ["Pr", 0.7573, 0.6839, 0.9345], ["O", 0.3431, 0.9044, 0.8035], ["O", 0.6132, 0.635, 0.4444], ["Pr", 0.5232, 0.9925, 0.9483]]}, "structure_after_r2scan": {"lattice_angstrom": [[11.347, 0.0, 0.0], [0.0, 11.347, 0.0], [0.0, 0.0, 33.386]], "sites_fractional": [["Al", 0.0509, 0.997, 0.4321], ["Ga", 0.2297, 0.2414, 0.4246], ["Al", 0.9683, 0.4967, 0.4302], ["Ga", 0.2901, 0.7446, 0.4203], ["Al", 0.4789, 0.9704, 0.4367], ["Ga", 0.7802, 0.2641, 0.4249], ["Al", 0.5343, 0.5145, 0.4254], ["Ga", 0.7296, 0.7389, 0.429], ["As", 0.1171, 0.3858, 0.3854], ["As", 0.3824, 0.1257, 0.3894], ["As", 0.1377, 0.8627, 0.383], ["As", 0.3935, 0.6105, 0.3787], ["As", 0.6357, 0.37, 0.3833], ["As", 0.888, 0.1094, 0.3888], ["As", 0.6195, 0.8798, 0.3869], ["As", 0.8679, 0.6303, 0.3844], ["Al", 0.9998, 0.2483, 0.3427], ["Ga", 0.2552, 0.0018, 0.3424], ["Al", 0.9997, 0.7499, 0.3413], ["Ga", 0.2476, 0.4977, 0.3402], ["Al", 0.4999, 0.2481, 0.3422], ["Ga", 0.7505, 0.001, 0.3431], ["Al", 0.5055, 0.7539, 0.34], ["Ga", 0.7522, 0.5022, 0.3401], ["As", 0.1246, 0.125, 0.2974], ["As", 0.3754, 0.375, 0.2974], ["As", 0.1246, 0.625, 0.2974], ["As", 0.3754, 0.875, 0.2974], ["As", 0.6246, 0.125, 0.2974], ["As", 0.8754, 0.375, 0.2974], ["As", 0.6246, 0.625, 0.2974], ["As", 0.8754, 0.875, 0.2974], ["Al", 0.0, 0.0, 0.2549], ["Ga", 0.25, 0.25, 0.2549], ["Al", 0.0, 0.5, 0.2549], ["Ga", 0.25, 0.75, 0.2549], ["Al", 0.5, 0.0, 0.2549], ["Ga", 0.75, 0.25, 0.2549], ["Al", 0.5, 0.5, 0.2549], ["Ga", 0.75, 0.75, 0.2549], ["As", 0.1246, 0.375, 0.2124], ["As", 0.3754, 0.125, 0.2124], ["As", 0.1246, 0.875, 0.2124], ["As", 0.3754, 0.625, 0.2124], ["As", 0.6246, 0.375, 0.2124], ["As", 0.8754, 0.125, 0.2124], ["As", 0.6246, 0.875, 0.2124], ["As", 0.8754, 0.625, 0.2124], ["Al", 0.0, 0.25, 0.1699], ["Ga", 0.25, 0.0, 0.1699], ["Al", 0.0, 0.75, 0.1699], ["Ga", 0.25, 0.5, 0.1699], ["Al", 0.5, 0.25, 0.1699], ["Ga", 0.75, 0.0, 0.1699], ["Al", 0.5, 0.75, 0.1699], ["Ga", 0.75, 0.5, 0.1699], ["As", 0.1246, 0.125, 0.1275], ["As", 0.3754, 0.375, 0.1275], ["As", 0.1246, 0.625, 0.1275], ["As", 0.3754, 0.875, 0.1275], ["As", 0.6246, 0.125, 0.1275], ["As", 0.8754, 0.375, 0.1275], ["As", 0.6246, 0.625, 0.1275], ["As", 0.8754, 0.875, 0.1275], ["Al", 0.9992, 0.0014, 0.0843], ["Ga", 0.24, 0.2568, 0.0852], ["Al", 0.9962, 0.5052, 0.0824], ["Ga", 0.2479, 0.7513, 0.0851], ["Al", 0.5031, 0.9999, 0.0833], ["Ga", 0.7489, 0.2479, 0.0833], ["Al", 0.5003, 0.4988, 0.0854], ["Ga", 0.7507, 0.7556, 0.0814], ["As", 0.1089, 0.3734, 0.0377], ["As", 0.3701, 0.1319, 0.046], ["As", 0.1231, 0.8771, 0.0411], ["As", 0.3735, 0.6241, 0.0445], ["As", 0.6183, 0.3708, 0.0404], ["As", 0.8752, 0.1208, 0.039], ["As", 0.6255, 0.8828, 0.0353], ["As", 0.8846, 0.6382, 0.0362], ["Al", 0.0078, 0.2189, 0.9923], ["Ga", 0.2365, 0.0215, 0.0034], ["Al", 0.9939, 0.7933, 0.9893], ["Ga", 0.259, 0.4906, 0.0031], ["Al", 0.4536, 0.2759, 0.0003], ["Ga", 0.7858, 0.9948, 0.9863], ["Al", 0.5106, 0.7251, 0.9998], ["Ga", 0.7322, 0.5165, 0.0034], ["O", 0.2102, 0.8265, 0.8758], ["O", 0.2126, 0.5529, 0.9523], ["O", 0.2005, 0.6202, 0.783], ["O", 0.4269, 0.79, 0.9629], ["O", 0.0047, 0.2818, 0.6404], ["O", 0.3604, 0.8761, 0.4466], ["O", 0.8989, 0.3511, 0.7328], ["Er", 0.2187, 0.85, 0.4977], ["Er", 0.6017, 0.7361, 0.7585], ["O", 0.6212, 0.9221, 0.7853], ["Er", 0.8264, 0.4862, 0.857], ["O", 0.5106, 0.0529, 0.6976], ["Er", 0.9413, 0.7085, 0.5136], ["O", 0.7877, 0.4716, 0.9522], ["O", 0.3558, 0.4621, 0.7042], ["O", 0.8785, 0.3814, 0.4476], ["Er", 0.0351, 0.2112, 0.7461], ["O", 0.0255, 0.5761, 0.4704], ["O", 0.0008, 0.6063, 0.7012], ["Pr", 0.6461, 0.9439, 0.8561], ["Pr", 0.8252, 0.3344, 0.6659], ["Er", 0.5307, 0.5061, 0.671], ["Pr", 0.1324, 0.175, 0.5143], ["Pr", 0.8787, 0.1234, 0.5919], ["O", 0.3051, 0.0001, 0.9525], ["O", 0.1802, 0.1791, 0.7051], ["O", 0.3581, 0.219, 0.6395], ["Pr", 0.3569, 0.3626, 0.5851], ["O", 0.2515, 0.3109, 0.4749], ["O", 0.4293, 0.1698, 0.7751], ["O", 0.878, 0.7899, 0.6341], ["O", 0.5828, 0.3461, 0.705], ["O", 0.1836, 0.7686, 0.6351], ["O", 0.1732, 0.2631, 0.5809], ["Er", 0.1772, 0.0037, 0.832], ["Pr", 0.7782, 0.9973, 0.5002], ["Er", 0.8282, 0.6793, 0.683], ["Pr", 0.0053, 0.8349, 0.8869], ["Er", 0.159, 0.1695, 0.6389], ["O", 0.1443, 0.3666, 0.7749], ["O", 0.5112, 0.196, 0.9617], ["O", 0.0536, 0.3799, 0.5226], ["Pr", 0.4508, 0.8528, 0.6579], ["O", 0.4806, 0.4499, 0.469], ["O", 0.3569, 0.6218, 0.884], ["Er", 0.2915, 0.7372, 0.8238], ["Pr", 0.0133, 0.524, 0.7638], ["O", 0.9913, 0.3791, 0.8639], ["Er", 0.7294, 0.8287, 0.5918], ["O", 0.4716, 0.8191, 0.7261], ["O", 0.0564, 0.148, 0.8097], ["O", 0.9495, 0.2637, 0.946], ["O", 0.7, 0.0155, 0.5661], ["Er", 0.4541, 0.9833, 0.7614], ["Pr", 0.3406, 0.4799, 0.7752], ["Er", 0.1986, 0.491, 0.4896], ["O", 0.1872, 0.5066, 0.6128], ["O", 0.6206, 0.6277, 0.9835], ["O", 0.7548, 0.3038, 0.87], ["O", 0.9165, 0.1534, 0.5238], ["Pr", 0.463, 0.239, 0.8414], ["O", 0.4077, 0.6504, 0.6447], ["O", 0.8859, 0.8612, 0.5544], ["O", 0.8342, 0.5304, 0.7958], ["Pr", 0.0191, 0.4586, 0.931], ["O", 0.3219, 0.403, 0.8416], ["Er", 0.2064, 0.1349, 0.9214], ["O", 0.5527, 0.0076, 0.4816], ["O", 0.8917, 0.0727, 0.7364], ["O", 0.7335, 0.0843, 0.9439], ["Pr", 0.6719, 0.2945, 0.9334], ["O", 0.8721, 0.863, 0.9655], ["Er", 0.5575, 0.2961, 0.4976], ["O", 0.546, 0.4057, 0.6154], ["Pr", 0.5513, 0.1545, 0.6168], ["Pr", 0.7162, 0.9955, 0.698], ["Er", 0.4443, 0.9942, 0.5384], ["O", 0.0421, 0.9172, 0.4768], ["O", 0.5089, 0.3875, 0.8963], ["O", 0.0866, 0.7665, 0.949], ["O", 0.1181, 0.7548, 0.5465], ["O", 0.7833, 0.8085, 0.7331], ["O", 0.8954, 0.5596, 0.5536], ["Pr", 0.8873, 0.9286, 0.7828], ["Pr", 0.2892, 0.6832, 0.5815], ["O", 0.0731, 0.0386, 0.8908], ["Pr", 0.203, 0.5982, 0.673], ["O", 0.6511, 0.8524, 0.6526], ["O", 0.8418, 0.9823, 0.8509], ["O", 0.5318, 0.0821, 0.8812], ["O", 0.4763, 0.209, 0.5504], ["Er", 0.0355, 0.4094, 0.5858], ["O", 0.3945, 0.7998, 0.5345], ["O", 0.2725, 0.1555, 0.8582], ["O", 0.7942, 0.7939, 0.4766], ["O", 0.6706, 0.4154, 0.5264], ["O", 0.2603, 0.6696, 0.469], ["O", 0.6802, 0.6029, 0.8717], ["O", 0.3363, 0.5229, 0.5384], ["O", 0.1813, 0.3265, 0.9096], ["O", 0.4613, 0.6561, 0.8017], ["Er", 0.1561, 0.3063, 0.8389], ["O", 0.6483, 0.5883, 0.7203], ["O", 0.1272, 0.1295, 0.982], ["O", 0.4587, 0.9805, 0.603], ["O", 0.1253, 0.1263, 0.4436], ["O", 0.7213, 0.2185, 0.4757], ["O", 0.3652, 0.3851, 0.9791], ["O", 0.6296, 0.8459, 0.9129], ["Er", 0.331, 0.4404, 0.9137], ["O", 0.7452, 0.1445, 0.6485], ["Pr", 0.9092, 0.1687, 0.8788], ["Er", 0.5157, 0.5419, 0.8538], ["Er", 0.2722, 0.7381, 0.9308], ["Pr", 0.5112, 0.6325, 0.5102], ["O", 0.8449, 0.3332, 0.5837], ["Er", 0.7262, 0.5048, 0.5814], ["Pr", 0.694, 0.4167, 0.7579], ["O", 0.0509, 0.0291, 0.6127], ["O", 0.9238, 0.6221, 0.8945], ["Pr", 0.3906, 0.2401, 0.7085], ["O", 0.267, 0.0187, 0.5232], ["O", 0.7696, 0.5252, 0.647], ["O", 0.6421, 0.6751, 0.565], ["O", 0.0479, 0.8634, 0.8162], ["Er", 0.0325, 0.8437, 0.6014], ["Er", 0.8556, 0.3421, 0.5129], ["O", 0.5499, 0.4131, 0.8054], ["Pr", 0.7425, 0.6888, 0.9305], ["O", 0.3218, 0.9129, 0.8012], ["O", 0.6097, 0.636, 0.4467], ["Pr", 0.5146, 0.9924, 0.9472]]}, "definitions": "The barrier for holes is the channel's valence edge less the insulator's, and that for electrons is the insulator's conduction edge less the channel's. By our own rule, the glass's valence edge passes over one filled level for every 20 anions, which in oxides usually puts it 0.2 to 0.7 eV under the highest, and with nitrogen can put it further. Its conduction edge passes over up to as many empty levels that are spread over fewer than ten atoms.", "run_times": ["r²SCAN and HSE06 on the channel's crystal in our DFT code (8 atoms): 41 s on 16 vCPUs (AMD EPYC).", "melt, quench and vibrations of the glass with PET-MAD, 6 runs (95 atoms): 761 to 2,011 s each on 4 vCPUs (AMD EPYC, Intel Xeon).", "r²SCAN relaxation of the glass in our DFT code, 6 runs (95 atoms): 134 to 705 s each on 16 vCPUs (AMD EPYC, Intel Xeon).", "levels of the glass in our DFT code, once with HSE06 and twice with dielectric-dependent PBE0, 6 runs (95 atoms): 256 to 646 s each on 16 vCPUs (AMD EPYC, Intel Xeon).", "melt and quench of the insulator on the channel with PET-MAD, 10 runs (220 atoms): 600 to 1,286 s each on 16 vCPUs (AMD EPYC, Intel Xeon).", "r²SCAN relaxation of the stack in our DFT code, 10 runs (220 atoms): 329 to 765 s each on 16 vCPUs (AMD EPYC, Intel Xeon)."]}